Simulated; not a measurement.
{"formula": "Tl3Ce3TiS8", "space_group": "R-3m", "property": "plasma frequency and Fermi velocity", "method": {"name": "r²SCAN+rVV10", "program": "The DFT code and BoltzTraP2 26.3.1", "known_error": "In our tests on 28 metals, its plasma frequencies missed the measured ones by 13% in the median and were mostly too high, most of all in the magnets Fe and FeSn, at 1.7 and 2.6 times the measured."}, "notes": ["BoltzTraP2 interpolated the bands from 400 irreducible k-points. The sums over the Fermi surface are at 300 K, without spin–orbit coupling, averaged over magnetic domains. The plasma frequency is Drude's, unscreened. All electrons are taken to have one mean free path λ, which isn't calculated. Correlations that make electrons heavier are left out.", "These are the figures of the magnetic order that is given, and can change much with that order.", "Where Ce's 4f states lie at the Fermi level, their correlation can make the real velocity and plasma frequency far lower.", "The remaining notes are on the crystal's structure and ground state.", "r²SCAN leaves the 4f electron of trivalent Ce at the Fermi level, which can make an insulator a metal. A partly filled 4f shell has several states in r²SCAN, and a calculation can end in one that is up to 0.1 eV per atom above the lowest.", "r²SCAN+rVV10 can give a metal moments that are too large, or that the real one lacks, and can choose the wrong order."], "caution": "The crystal's structure or ground state is in some doubt; see the notes after the results.", "values": {"plasma_frequency_eV": 0.41, "rms_fermi_velocity_1e5_m_per_s": 0.72, "resistivity_times_mean_free_path_1e-16_ohm_m2": 330, "lowest_plasma_frequency_eV": 0.29, "highest_plasma_frequency_eV": 0.46, "resistivity_times_mean_free_path_along_best_axis_1e-16_ohm_m2": 265, "resistivity_times_mean_free_path_along_worst_axis_1e-16_ohm_m2": 639, "spin_polarisation_of_current_percent": 95}, "structure": {"cell": {"a": 8.069, "c": 22.301}, "sites": [["Tl", "9d", 0.5, 0, 0.5], ["Ce", "9e", 0.5, 0, 0], ["Ti", "3a", 0, 0, 0], ["S", "6c", 0, 0, 0.2632], ["S", "18h", 0.1477, 0.8523, 0.0634]], "relaxed_in": "r²SCAN+rVV10", "starting_structure": "a calculated one from the Alexandria database"}, "ground_state": {"method": "r²SCAN+rVV10", "program": "dft", "energy_above_hull_meV_per_atom": 69, "magnetic_order": "ferrimagnetic", "kind_of_order_is_decided_in_this_method": false}, "notes_on_the_results": {"notes": ["The plasma frequency is 0.46 eV in the ab plane and 0.29 along c, with a root mean square of 0.41.", "The resistivity times λ is 265 × 10⁻¹⁶ Ω m² in the ab plane and 639 along c, with a harmonic mean of 330.", "The mean plasma frequency is 0.41 eV for the majority spin and 0.06 eV for the minority spin, which add in squares. In these sums the two spins have 0.24 and 0.11 states per eV and atom, with root-mean-square velocities of 0.86 and 0.20 × 10⁵ m/s. With one relaxation time, the current's spin polarisation is 95%, in favour of the majority spin.", "The remaining notes are on the crystal's structure and ground state.", "The magnetic order is undecided, since the states that were compared may fill their orbitals differently."]}, "run_times": {"this_property": ["r²SCAN+rVV10 single point with band energies, 5 runs (15 atoms, 6×6×6 k-mesh, spin-polarised): from 3.3 min (bands at 320 k-points) to 9.3 min (bands at 150 k-points) on 16 vCPUs, summing to 34 min.", "BoltzTraP2, band interpolation and Boltzmann transport, 3 runs (15 atoms, 9 bands): from 3 s (56 irreducible k-points) to 4 s (400 irreducible k-points) on 4 vCPUs (AMD EPYC), summing to 11 s.", "Together these used 9.1 vCPU-hours."]}}